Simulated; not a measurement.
{"formula": "GeSiSe3", "space_group": "C2/m", "property": "self-trapping of a carrier as a small polaron", "of": {"carrier": "hole"}, "method": {"name": "r²SCAN+rVV10 supercell at one k-point, searched from several distortions in PBEsol, with the carrier's self-interaction avoided by taking its energy from an orbital of the distorted, neutral cell and its forces from a run with a twentieth of it, and corrected for the cell's size", "program": "VASP 6.6.1, with our DFT code for the permittivities, and pydefect 0.10.1 for the correction", "known_error": "In 34 cases in oxides and halides, of which only three were free holes, it agreed with measurement on whether a carrier traps itself."}, "notes": ["A starting distortion around a single atom was calculated for Se and Ge, and for no other element.", "Only a few of the crystal's bonds and sites were distorted, so a trap elsewhere isn't ruled out."], "caution": "The crystal's structure or ground state is in some doubt; see the notes after the results.", "values": {"trapping_energy_eV": 0.0}, "structure": {"cell": {"a": 11.943, "b": 3.627, "c": 11.646, "beta": 91.08}, "sites": [["Ge", "4i", 0.101, 0, 0.1245], ["Si", "4i", 0.3911, 0, 0.296], ["Se", "4i", 0.1478, 0, 0.5868], ["Se", "4i", 0.312, 0, 0.1205], ["Se", "4i", 0.4155, 0, 0.7193]], "relaxed_in": "r²SCAN+rVV10", "starting_structure": "a calculated one from the Alexandria database"}, "ground_state": {"method": "r²SCAN+rVV10", "program": "our DFT code", "energy_above_hull_meV_per_atom": 63, "magnetic_order": "none"}, "notes_on_the_results": {"notes": ["The supercell has 50 atoms, and its images lie 10.9 Å apart. In that cell, at one mean-value k-point, away from Γ, VASP relaxed six starting distortions with PBEsol, and then with r²SCAN+rVV10 the three lowest that stayed localised and the likeliest that didn't. In r²SCAN+rVV10, at that k-point, the undistorted cell's highest filled orbital is 98% on Se, counting only what lies within spheres about the atoms.", "No self-trapped hole was found. Held on and around one Se (one with 1 Ge and 1 Si neighbours), it costs 0.19 eV more than a free hole at the valence-band top, and is on the verge of spreading out. So the trapping energy is given as 0. A large polaron, wider than the cell, isn't ruled out.", "The remaining notes are on the crystal's structure and ground state.", "At its size, the gap in r²SCAN+rVV10 is typically 20 to 40% too narrow, by our tests, and can be under half the real one."]}, "run_times": {"this_property": ["Our DFT code, r²SCAN single point, 2 runs (10 atoms): 9 s (48 k-points) and 18 s (160 k-points) on 4 vCPUs (Intel Xeon 6975P-C).", "Our DFT code, r²SCAN single point with band energies, 3 runs (10 atoms, 48 k-points): from 9 s (bands at 10 k-points) to 17 s (bands at 31 k-points) on 4 vCPUs (Intel Xeon), summing to 42 s.", "Our DFT code, r²SCAN DFPT Γ-point phonons, permittivity and Born charges with their ground state (10 atoms, 96 k-points, 324-point k-mesh for the density and further k-points of its own for the field's response): 1.9 min on 16 vCPUs (AMD EPYC).", "pydefect, finite-size charge corrections, 7 runs: 2 to 5 s each on 4 vCPUs (AMD EPYC), summing to 24 s."]}}